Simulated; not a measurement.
{"formula": "Sr2CaIrO6", "space_group": "P2_1/c", "property": "Bader charges", "method": {"name": "r²SCAN, with Bader's analysis of the density", "program": "our DFT code", "known_error": "In our tests on over 100 crystals, our DFT code's and VASP's mean charges of an element differed by 0.01 e in the median, and by about 0.3 e at most, in perchlorates, where our DFT code's match a calculation with all the electrons."}, "notes": ["A Bader charge is not an oxidation state: in a salt it's usually smaller, and in an alloy it also counts how the atoms share the space.", "Our own script averages the atoms' charges, and gives any maximum of the density on a bond between two like atoms of a non-metal or metalloid to those atoms.", "The values leave out spin–orbit coupling.", "The remaining notes are on the crystal's structure and ground state.", "The magnetic orders were compared without spin–orbit coupling, which is strong on Ir, and can change which is lowest.", "r²SCAN can choose the wrong magnetic order, or give one to a crystal that really has none."], "caution": "The crystal's structure or ground state is in some doubt; see the notes after the results.", "values": {"mean_charges_e": {"Sr": 1.63, "Ca": 1.56, "Ir": 2.29, "O": -1.19}, "mean_basin_volumes_Å3": {"Sr": 16.6, "Ca": 10.9, "Ir": 10.4, "O": 13.9}}, "structure": {"cell": {"a": 5.751, "b": 5.856, "c": 9.969, "beta": 124.9}, "sites": [["Sr", "4e", 0.2596, 0.0437, 0.7497], ["Ca", "2a", 0, 0, 0], ["Ir", "2d", 0.5, 0, 0.5], ["O", "4e", 0.1931, 0.0232, 0.2716], ["O", "4e", 0.2702, 0.69, 0.0391], ["O", "4e", 0.3585, 0.2313, 0.0445]], "relaxed_in": "r²SCAN", "starting_structure": "a calculated one from the Materials Project"}, "ground_state": {"method": "r²SCAN", "program": "our DFT code", "energy_above_hull_meV_per_atom": 0, "magnetic_order": "antiferromagnetic"}, "notes_on_the_results": {"notes": ["The remaining notes are on the crystal's structure and ground state.", "Without a U, the gap in r²SCAN of a compound with moments on an open d shell can be several times too narrow."]}, "run_times": {"this_property": ["Our DFT code, r²SCAN single point with Bader charges (20 atoms, 150 k-points, spin-polarised): 49 s on 16 vCPUs (Intel Xeon)."]}}